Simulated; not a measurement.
{"formula": "Ru2Zn3Sn2", "space_group": "Pnma", "property": "plasma frequency and Fermi velocity", "method": {"name": "r²SCAN", "program": "The DFT code and BoltzTraP2 26.3.1", "known_error": "In our tests on 28 metals, its plasma frequencies missed the measured ones by 13% in the median and were mostly too high, most of all in the magnets Fe and FeSn, at 1.7 and 2.6 times the measured."}, "notes": ["BoltzTraP2 interpolated the bands from 216 irreducible k-points. The sums over the Fermi surface are at 300 K, without spin–orbit coupling. The plasma frequency is Drude's, unscreened. All electrons are taken to have one mean free path λ, which isn't calculated. Correlations that make electrons heavier are left out."], "structure": {"cell": {"a": 8.217, "b": 4.14, "c": 13.746}, "sites": [["Ru", "4c", 0.0416, 0.25, 0.1446], ["Ru", "4c", 0.1497, 0.25, 0.3693], ["Zn", "4c", 0.1576, 0.25, 0.8681], ["Zn", "4c", 0.4118, 0.25, 0.7576], ["Zn", "4c", 0.4634, 0.25, 0.9604], ["Sn", "4c", 0.3451, 0.25, 0.1963], ["Sn", "4c", 0.3539, 0.25, 0.5226]], "relaxed_in": "r²SCAN", "starting_structure": "a measured one from the Crystallography Open Database"}, "values": {"plasma_frequency_eV": 3.69, "rms_fermi_velocity_1e5_m_per_s": 5.78, "resistivity_times_mean_free_path_1e-16_ohm_m2": 21.4, "lowest_plasma_frequency_eV": 1.67, "highest_plasma_frequency_eV": 5.62, "resistivity_times_mean_free_path_along_best_axis_1e-16_ohm_m2": 9.34, "resistivity_times_mean_free_path_along_worst_axis_1e-16_ohm_m2": 117}, "ground_state": {"method": "r²SCAN", "program": "dft", "energy_above_hull_meV_per_atom": 0, "magnetic_order": "none"}, "notes_on_the_results": {"notes": ["The plasma frequency is 5.62 eV along b, 2.57 along a and 1.67 along c, with a root mean square of 3.69. On their own k-mesh, these sums have 0.26 states per eV and atom at the Fermi level.", "The resistivity times λ is 9.34 × 10⁻¹⁶ Ω m² along b, 40.3 along a and 117 along c, with a harmonic mean of 21.4."]}, "run_times": {"this_property": ["r²SCAN single point with band energies, 5 runs (28 atoms, 120 k-points): from 30 s (bands at 42 k-points) to 2.1 min (bands at 320 k-points) on 16 vCPUs (AMD EPYC), summing to 6.0 min.", "BoltzTraP2, band interpolation and Boltzmann transport, 3 runs (28 atoms): from 4 s (11 bands, 42 irreducible k-points) to 4 s (14 bands, 216 irreducible k-points) on 4 vCPUs (AMD EPYC), summing to 12 s.", "Together these used 97 vCPU-minutes."]}}